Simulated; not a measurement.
{"formula": "Ba2ZrTiN4", "space_group": "P4mm", "property": "effective masses", "method": {"name": "r²SCAN without spin–orbit coupling or phonons, as the bare bands' conductivity masses, averaged over each edge's carriers at 300 K", "program": "The DFT code and BoltzTraP2 26.3.1", "known_error": "In our tests against HSE06 with spin–orbit coupling, r²SCAN's mean masses were 8% off for the electrons of 12 semiconductors and 13% off for the holes of nine, which were mostly too light."}, "notes": ["A carrier's mass is the harmonic mean over directions.", "The distance to the next band is the least at one k-point, among the states within 0.1 eV of the edge.", "Values are capped at 50 mₑ. A heavier mass is only rough, and the interpolation's noise can make it far too light.", "The remaining notes are on the crystal's structure and ground state.", "The gap in r²SCAN is typically 20 to 30% too narrow, by our tests."], "values": {"electron_mass_mₑ": 0.36, "electron_masses_by_direction_mₑ": {"in the ab plane": 0.24, "along c": "over 50"}, "electron_density_of_states_mass_mₑ": 1.1, "effective_density_of_conduction_states_at_300_K_per_cm3": 2.9e+19, "conduction_bottom_at": "Γ", "distance_to_the_next_conduction_band_eV": 0.59, "hole_mass_mₑ": 0.69, "hole_masses_by_direction_mₑ": {"in the ab plane": 0.46, "along c": "over 50"}, "hole_density_of_states_mass_mₑ": 3.1, "effective_density_of_valence_states_at_300_K_per_cm3": 1.4e+20, "valence_top_at": "Z", "distance_to_the_next_valence_band_eV": 0.0}, "structure": {"cell": {"a": 4.066, "c": 8.283}, "sites": [["Ba", "1a", 0, 0, 0], ["Ba", "1b", 0.5, 0.5, 0.3191], ["Zr", "1a", 0, 0, 0.5948], ["Ti", "1b", 0.5, 0.5, 0.7635], ["N", "1a", 0, 0, 0.3531], ["N", "1b", 0.5, 0.5, 0.9816], ["N", "2c", 0.5, 0, 0.6924]], "relaxed_in": "r²SCAN", "starting_structure": "a calculated one from the Open Quantum Materials Database"}, "ground_state": {"method": "r²SCAN", "program": "dft", "energy_above_hull_meV_per_atom": 8, "magnetic_order": "none"}, "notes_on_the_results": {"notes": ["The conduction band comes within 0.02 eV of its bottom at Z too.", "Electrons, whose edge lies at Γ: 0.24 mₑ in the ab plane and 3000 along c, with a harmonic mean of 0.36. Their band comes within 0.02 eV of that edge at Z, where the gap counts as direct. Their density-of-states mass, with all bands and valleys, is 1.10 mₑ. At the edge's own wavevector, the next band lies 0.63 eV higher. Among the states within 0.1 eV of the edge, that vertical distance falls to about 0.59 eV.", "Holes, whose edge lies at Z: 0.46 mₑ in the ab plane and over 60 along c, with a harmonic mean of 0.69. Their density-of-states mass, with all bands and valleys, is 3.07 mₑ. Two bands meet at the edge, to within 5 meV."]}, "run_times": {"this_property": ["r²SCAN single point with band energies, 3 runs (8 atoms, 64 k-points): from 5 s (bands at 2 k-points) to 18 s (bands at 161 k-points) on 4 vCPUs (AMD EPYC), summing to 33 s.", "r²SCAN single point with band energies, 4 runs (8 atoms, 64 k-points): from 7 s (bands at 248 k-points) to 12 s (bands at 320 k-points) on 16 vCPUs (AMD EPYC), summing to 37 s.", "BoltzTraP2, band interpolation and Boltzmann transport (8 atoms, 3 bands, 675 irreducible k-points): 25 s on 4 vCPUs (Intel Xeon).", "Together these used 14 vCPU-minutes."]}}